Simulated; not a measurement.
{"defect": "a dangling bond on Si, backed by two Si and one O", "passivant": "Br", "place": "0.5 Å into the Si from interface 4, the lower (001) face of Si under SiO₂", "stack": "HfO₂/SiO₂ on Si(001)", "series": ["one dangling bond's passivants (at H114, a dangling bond on Si, backed by two Si and one O) in a stack of HfO₂/SiO₂ on Si(001), by the passivant", "Br on the dangling bonds in a stack of HfO₂/SiO₂ on Si(001)", "Br, at the dangling bond that H114 leaves in a stack of HfO₂/SiO₂ on Si(001), and in stacks of the same bonding, by the channel's share of Ge"], "model": "The clean cell has 289 atoms and is 10.9 × 10.9 Å in the plane. It repeats 16 Å of Si, 6 Å of amorphous SiO₂, 10 Å of amorphous HfO₂ and 6 Å of amorphous SiO₂, with no vacuum. The cell is a periodic stack of 16 Å of Si(001), at its own r²SCAN lattice in the plane, and 10 Å of amorphous HfO₂, of about 9.5 g/cm³, with 6 Å of amorphous SiO₂ between them on each side. The channel's two faces have 24 Si–O and 4 Si–H bonds, and 2 Si–Si between their own atoms. The film has just enough oxygen to close every shell. The learned potentials NEP89 and PET-MAD melted the film and cooled it over about 160 ps, with restraints that kept the faces' chosen bonds, the layers and a small dipole, and kept it from crystallising. It was chosen from several such quenches for a clean gap and a weak field in the channel, in r²SCAN. r²SCAN made and undid 24 defects in it, to let it settle, and relaxed its atoms and its period. A real interface has many local structures, and this is only one model.", "method": "Plane-wave PAW DFT in our DFT code, with waves that fade out about a cutoff of 510 eV and end at 561, the one k-point (¼, ¼, ¼) and 0.01 eV of Gaussian smearing. The meta-GGA r²SCAN and the screened hybrid HSE06 each relaxed all the atoms, at a fixed lattice. The learned potential PET-MAD, which knows no charge, relaxed 10 starts of the bare defect and 40 with the passivant, and proposed their forms. Rough neutral single points, and then the relaxed states' orbitals, suggested which charges could be stable with the Fermi level between about -1.6 and 2.7 eV on HSE06's scale below. No charge past ±4 was tried, nor past ±2 in a cell that differs from the clean one only by an O atom or an added H. r²SCAN relaxed the likeliest forms, and any that were built by rule, with the charge +1, 0 or −1 when bare and 0 with the passivant. In each charge that the passivated one held, it also relaxed any new form among the lowest two that another learned potential found from those forms and 32 or more distortions. For the passivated defect that search had two rounds, whose starts and forms are counted together, repeats included. The second had more and other distortions, and handed up to twice as many forms to r²SCAN. HSE06 relaxed the lowest of them, and further starts. Each charge's lowest state was then solved again with a free spin and a search for lower electronic states. A charge counts only if it stays at the defect, and its periodic images are removed by this study's own solution of Komsa and Pasquarello's model for layered dielectrics. The single points are only of the charges that HSE06 holds. So small a cell can't show a shallow level. A layer's band edges are calculated apart, in the same functional on a k-mesh, and lined up by the potential at its inner atoms. They are the bulk material's, and lack a thin layer's confinement, though a monolayer's are those of the lone sheet. A crystal's have r²SCAN's shift from spin–orbit coupling, which nothing else has, and a glass's lie in the tails of its bands. No energy has vibrations or temperature.", "known_errors": "Against 10 measured activation energies of H₂'s reaction with dangling bonds and of the H's loss, with zero-point terms, HSE06 was 0.35 eV off on average (16% of their size). That missed our marks, but beat predicting no change between like cases. The others' mean misses were: HISS 0.36 eV (17%), r²SCAN 0.39 eV (18%). At the Si and Ge of a channel, its barriers counted from H₂ in the gas were on average 0.33 eV too low (21%), and its energies to free an H atom 0.48 eV too high (18%). Some of the measured barriers count from H₂ dissolved in the oxide, which could move that first error by 0.1 eV (6%) either way. Those are all in Si, SiGe, SiC or SiO₂, and no other material's, passivant's or step's energy was checked. r²SCAN's anharmonic X–H stretches were on average 2.6% from 12 measured ones, some of them on free surfaces. That failed our check, as it did no better between like cases than predicting no change. Against 10 measured levels of dangling bonds at Si and SiC under SiO₂, HSE06 was 0.58 eV off on average (28% of the gap). That failed our check, as it did no better between like cases than predicting no change. On Si its +1/0 levels were on average 0.31 eV too low (28%), and its 0/−1 levels 0.13 eV too high (12%). On SiC those of a C adatom over a second-layer C, which may not be the measured centre, were 2.01 eV too high (62%). Against 46 measured levels of main-group defects in bulk crystals, placed in the middle of such stacks' channels, HSE06 gave a value for 43, and was 0.13 eV off on average (7% of the gap). That missed our marks, but beat predicting no change between like cases. Against 24 measured levels of transition metals placed likewise, HSE06 was 0.18 eV off on average (13% of the gap). That passed our check. Against 9 measured levels in insulators, which are less surely assigned, HSE06 gave a value for 7, and was 0.54 eV off on average (8% of the insulator's calculated gap), mostly too low. That missed our marks, but beat predicting no change between like cases. Against 36 measured valence offsets at insulators, HSE06 was 0.73 eV off on average (36% of their size), mostly too low. That missed our marks, but beat predicting no change between like cases. HSE06's isotropic hyperfine couplings were a median of 22% from 9 measured ones. That missed our marks, but beat predicting no change between like cases. This stack's HSE06 barrier for holes from Si into amorphous SiO₂, as a mean over its interfaces, is 0.61 eV (14%) under the median of 4 laboratories' measurements. This stack's HSE06 barrier for holes from amorphous HfO₂ into amorphous SiO₂, as a mean over its interfaces, is 0.54 eV (53%) under the median of 2 laboratories' measurements. This stack's HSE06 barrier for electrons from the valence edge of Si into amorphous SiO₂, as a mean over its interfaces, is 0.63 eV (15%) under the median of 2 laboratories' measurements. A 4×4 k-mesh moved r²SCAN's formation energies of seven defects by up to 0.03 eV (about 1%) in a stack on Si that is 12 Å wide, and a Si vacancy's by 0.18 eV (about 5%) in one of 11 Å. The search for forms had one round unless the method says two, and it can miss a lower one, above all in a glass. After one round, a harder search put some charge over 0.1 eV lower in r²SCAN in 18 of 70 random defects, by 0.55 eV on average (19% of those formation energies) and up to 1.3. After two, a third round did so in 8 of 50 others, by 0.47 eV on average (23% of those formation energies) and up to 1.0. A state with fewer than two unpaired electrons had our DFT code's light search for lower electronic states, and its standard one lowered none of 180 such states. In 139 defects, VASP's r²SCAN levels on the same structures differed by 0.02 eV on average (0.8% of the first layer's HSE06 gap). In 73 cases drawn at random, a wider search from another seed found a passivated form over 0.1 eV lower in r²SCAN for 21, by up to 3.44 eV (74% of its binding energy). In 69 cases, VASP's r²SCAN binding energy on the same structures differed by 0.03 eV on average (0.5%).", "notes": ["The stack was built round an H atom at this site, so a larger passivant may have less room than one that was there as the insulator grew.", "In each charge the search preferred forms in which the passivant stays as a cap on that atom. One with other bonds can be lower.", "With the passivant: No other charge was run, as no form had an orbital at the defect that could take one in that range. This cell can't show a shallow level.", "With the passivant: The defect may have further levels in its own layer's wider gap, since a charge whose orbital lies in the bands of Si can't be kept on it here.", "With the passivant: In charge 0 it lies 0.5 Å into the amorphous SiO₂ from interface 4, the lower (001) face of Si under SiO₂."], "conventions": "Edges, levels and orbitals count from each functional's own valence edge of Si, where that layer comes nearest to the bare defect. A built-in field makes that edge vary with depth, which moves any energy that changes the charge. A binding energy is what it takes to remove the passivant, and a reaction energy is negative where passivation gives energy off. An energy at an edge or at mid-gap has the Fermi level there in Si, and each defect in its lowest held charge. Atoms keep their numbers in the clean stack, added ones follow those, and z runs across the layers. Each near atom is at its periodic image nearest the defect, so a bond may cross the cell's edge. An IAO charge is an atom's charge in our DFT code's intrinsic atomic orbitals.", "band_edges_eV": {"HSE06": {"Si": {"valence": 0.0, "conduction": 1.13}, "amorphous HfO₂": {"valence": -3.22, "conduction": 2.34}, "amorphous SiO₂": {"valence": -3.77, "conduction": 3.7}}, "HISS": {"Si": {"valence": 0.0, "conduction": 1.41}, "amorphous HfO₂": {"valence": -3.63, "conduction": 2.73}, "amorphous SiO₂": {"valence": -4.29, "conduction": 4.25}}, "TASK": {"Si": {"valence": 0.0, "conduction": 1.0}, "amorphous HfO₂": {"valence": -2.97, "conduction": 2.35}, "amorphous SiO₂": {"valence": -3.56, "conduction": 4.93}}, "r²SCAN": {"Si": {"valence": 0.0, "conduction": 0.76}, "amorphous HfO₂": {"valence": -2.72, "conduction": 1.73}, "amorphous SiO₂": {"valence": -3.18, "conduction": 3.18}}, "G₀W₀ from HSE06, in the bulk crystal, on HSE06's scale, with no like correction to the defect's levels": {"known_error": "G₀W₀'s edges aren't shown to be better than the hybrids'. It has no vertex terms or vibrations, its gap of Si is 1.41 eV, or 26% over the 1.12 measured at room temperature, and a start from r²SCAN made seven crystals' gaps 6 to 15% narrower.", "Si": {"valence": -0.55, "conduction": 0.86}}}, "binding_energy_eV": {"against a free Br atom": {"with both in charge 0": {"HSE06": 3.66, "HISS": 3.73, "r²SCAN": 3.84}, "at the valence edge": {"HSE06": 3.42, "HISS": 3.38, "r²SCAN": 3.84}, "at mid-gap": {"HSE06": 3.66, "HISS": 3.73, "r²SCAN": 3.84}, "at the conduction edge": {"HSE06": 3.63, "HISS": 3.73, "r²SCAN": 3.84}}}, "reaction_energy_at_mid-gap_eV": {"exchanging atoms with Br₂ molecules": {"HSE06": -2.53, "HISS": -2.67, "r²SCAN": -2.7}, "from HBr, giving off 1/2 H₂": {"HSE06": -1.98, "HISS": -2.1, "r²SCAN": -2.16}}, "effect on the gap of Si": {"bare, it has a deep level in the gap; with the passivant, it is neutral across the gap": ["HSE06", "HISS"], "bare, it is neutral across the gap; with the passivant, it is neutral across the gap": ["r²SCAN"]}, "lowest_held_charges_as_the_Fermi_level_rises_through_that_gap": {"bare": {"HSE06": ["+1", "0", "−1"], "HISS": ["+1", "0"], "TASK": ["0", "−1"], "r²SCAN": ["0"]}, "passivated": {"HSE06": ["0"], "HISS": ["0"], "r²SCAN": ["0"]}}, "charge_transition_levels_eV": {"bare": {"+1/0": {"HSE06": 0.24, "HISS": 0.35, "TASK": -0.19, "r²SCAN": -0.03}, "0/−1": {"HSE06": 1.09, "HISS": 1.45, "TASK": 0.81, "r²SCAN": 0.84}}, "passivated": "No deep level was found."}, "agreement_of_the_functionals": {"spread_of_the_binding_energy_at_mid-gap": "0.18 eV, or 5% of HSE06's binding energy", "all_give_the_reaction_with_the_elements_one_sign": true, "all_give_one_effect_on_the_gap": false}, "bare_at_mid-gap_in_HSE06": [{"charge": "0", "net_spin_moment_mu_B": 1, "atoms": [{"atom": "Si4", "bonds_angstrom": {"O110": 1.639, "Si10": 2.335, "Si15": 2.344}, "bond_angles_degrees": [103.5, 103.7, 115.3], "iao_charge": 0.53, "iao_charge_in_the_clean_stack": 0.7}], "largest_move_of_a_host_atom_angstrom": {"within 5 Å": 0.03, "beyond": 0.01}, "hirshfeld_spins": {"Si4": 0.59}, "hyperfine_couplings_MHz": [{"atom": "Si4", "isotope": "Si-29", "isotropic": -445.8, "principal_values": [-576.1, -382.0, -379.4]}, {"atom": "Si15", "isotope": "Si-29", "isotropic": -39.5, "principal_values": [-52.4, -34.1, -32.2]}, {"atom": "Si10", "isotope": "Si-29", "isotropic": -35.4, "principal_values": [-52.0, -27.9, -26.2]}, {"atom": "O110", "isotope": "O-17", "isotropic": -28.4, "principal_values": [-45.4, -20.3, -19.6]}], "localised_orbitals": [{"eV": -0.21, "spin": "up", "filling": 1.0, "share_on_the_near_atoms": 0.72, "largest_shares": {"Si4": 0.39, "Si10": 0.07, "Si15": 0.07}}, {"eV": 1.5, "spin": "down", "filling": 0.0, "share_on_the_near_atoms": 0.47, "largest_shares": {"Si4": 0.22, "Si10": 0.05, "Si15": 0.05}}], "included_correction_for_periodic_images_eV": 0.0}], "passivated_in_HSE06": [{"charge": "0", "net_spin_moment_mu_B": 0, "atoms": [{"atom": "Br290", "bonds_angstrom": {"Si4": 2.228}, "iao_charge": -0.22}, {"atom": "Si4", "bonds_angstrom": {"O110": 1.616, "Br290": 2.228, "Si15": 2.341, "Si10": 2.344}, "bond_angles_degrees": [102.2, 103.3, 106.0, 108.9, 114.9, 119.7], "iao_charge": 0.79, "iao_charge_in_the_clean_stack": 0.7}], "new_bonds_angstrom": {"Si4–Br290": 2.23}, "largest_move_of_a_host_atom_angstrom": {"within 5 Å": 0.17, "beyond": 0.06}, "localised_orbitals": [{"eV": -3.05, "spin": "both", "filling": 1.0, "share_on_the_near_atoms": 0.36, "largest_shares": {"Br290": 0.24}}], "included_correction_for_periodic_images_eV": 0.0, "near_atoms_angstrom": {"Si4": [-0.46, -0.24, 0.99], "Br290": [0.46, 0.24, -0.99], "O110": [-1.6, -1.32, 0.61], "Si15": [1.11, -1.38, 2.29], "Si10": [-1.69, 1.4, 2.13], "O115": [2.63, 2.59, -0.35], "O155": [-2.2, -1.54, -2.57], "Si3": [-2.6, -2.56, 0.95], "Si7": [2.69, -2.58, 1.03], "O152": [0.65, 3.38, -1.88], "O117": [2.28, -3.19, -0.42], "Si185": [2.26, 3.03, -1.84], "O199": [2.71, 1.86, -2.85], "Si23": [2.5, 0.03, 3.58], "Si18": [-0.25, 2.72, 3.51], "O177": [3.66, -1.67, -2.14], "Si20": [-0.2, -2.76, 3.68], "Si19": [-2.99, -0.02, 3.52], "O192": [0.94, -1.54, -4.63]}}], "run_times": ["r²SCAN relaxation in our DFT code, 8 runs (288 to 289 atoms): 156 to 419 s each on 16 vCPUs (AMD EPYC).", "search of the defect's forms with the learned potential PET-MAD, 3 runs (288 to 289 atoms): 176 to 339 s each on 16 vCPUs (AMD EPYC, Intel Xeon).", "r²SCAN single point with a search for lower states in our DFT code, 4 runs (288 to 289 atoms): 178 to 236 s each on 32 vCPUs (AMD EPYC).", "r²SCAN rough single points on the proposed forms in our DFT code, 2 runs (288 to 289 atoms): 101 to 181 s each on 16 vCPUs (AMD EPYC, Intel Xeon 6975P-C).", "HSE06 relaxation in our DFT code (289 atoms): 481 s on 32 vCPUs (AMD EPYC).", "HSE06 single point with a search for lower states in our DFT code, 3 runs (288 to 289 atoms): 65 to 75 s each on one H100.", "HSE06 relaxation in our DFT code, 2 runs (288 atoms): 23 s each on one H200.", "HSE06 relaxation in our DFT code, 2 runs (288 to 289 atoms): 23 to 43 s each on one H100.", "HSE06 single point with a search for lower states in our DFT code, 2 runs (288 atoms): 70 s each on one H200.", "HISS single point with a search for lower states in our DFT code, 4 runs (288 to 289 atoms): 90 to 111 s each on one H200.", "TASK single point with a search for lower states in our DFT code, 4 runs (288 to 289 atoms): 183 to 395 s each on 32 vCPUs (AMD EPYC).", "r²SCAN relaxation in our DFT code, 2 runs (289 atoms): 15 to 16 s each on one H100.", "relaxations with a learned potential, and not DFT, 2 runs (289 atoms): 3 to 5 s each on one shared H100.", "r²SCAN single point with a search for lower states in our DFT code (289 atoms): 20 s on one H100.", "HISS single point with a search for lower states in our DFT code (289 atoms): 96 s on one H100."]}